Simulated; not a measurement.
{"formula": "Ba2ZnOsO6", "space_group": "Fm-3m", "property": "Bader charges", "method": {"name": "r²SCAN, with Bader's analysis of the density", "program": "our DFT code", "known_error": "In our tests on over 100 crystals, our DFT code's and VASP's mean charges of an element differed by 0.01 e in the median, and by about 0.3 e at most, in perchlorates, where our DFT code's match a calculation with all the electrons."}, "notes": ["A Bader charge is not an oxidation state: in a salt it's usually smaller, and in an alloy it also counts how the atoms share the space.", "Our own script averages the atoms' charges, and gives any maximum of the density on a bond between two like atoms of a non-metal or metalloid to those atoms.", "Electrons between the atoms, as in an electride, count as an atom's unless the density has a maximum there.", "The values leave out spin–orbit coupling.", "The remaining notes are on the crystal's structure and ground state.", "Without a U, r²SCAN can turn an insulating oxide or halide with moments into a metal.", "The magnetic orders were compared without spin–orbit coupling, which is strong on Os, and can change which is lowest.", "r²SCAN can give a metal moments that are too large, or that the real one lacks, and can choose the wrong order."], "caution": "The crystal's structure or ground state is in some doubt; see the notes after the results.", "structure": {"cell": {"a": 8.092}, "sites": [["Ba", "8c", 0.25, 0.25, 0.25], ["Zn", "4a", 0, 0, 0], ["Os", "4b", 0.5, 0.5, 0.5], ["O", "24e", 0.2613, 0, 0]], "relaxed_in": "r²SCAN", "starting_structure": "a calculated one from the Open Quantum Materials Database"}, "values": {"mean_charges_e": {"Ba": 1.6, "Zn": 1.42, "Os": 2.48, "O": -1.18}, "mean_basin_volumes_Å3": {"Ba": 21.0, "Zn": 8.6, "Os": 9.8, "O": 12.0}}, "ground_state": {"method": "r²SCAN", "program": "our DFT code", "energy_above_hull_meV_per_atom": 0, "magnetic_order": "ferromagnetic"}, "notes_on_the_results": {"notes": ["The remaining notes are on the crystal's structure and ground state.", "The Os ions lie on a symmetry axis and, by a rough count from the net moment, may have their d level partly filled. Uniform strains that split it led to no clearly lower state, but no run started from a Jahn–Teller distortion that alternates from ion to ion. So r²SCAN could have missed a gap that needs such a distortion, or an order of the orbitals or charges."]}, "run_times": {"this_property": ["Our DFT code, r²SCAN single point with Bader charges (10 atoms, 1,024 k-points, spin-polarised): 17 s on 4 vCPUs (AMD EPYC)."]}}